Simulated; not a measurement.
{"formula": "ZnGeSe2", "space_group": "P3m1", "property": "electronic permittivity and Born charges", "method": {"name": "HSE06 perturbation theory, with the ions held, on the structure from r²SCAN+rVV10", "program": "dft", "known_error": "In our tests of HSE06 on 19 crystals without moments, the electronic permittivity was typically 2% from the measured one, and at worst 35% too low."}, "notes": ["The indices and the reflectance, at normal incidence, hold well below the gap and above the vibrations, and the polarisability is by Clausius and Mossotti's relation. A single permittivity is a mean over directions, and the single index and the reflectance follow from the mean electronic permittivity. The principal indices are listed lowest first, and the birefringence is their spread.", "Tensors have x along a and y in the plane of a and b, and a Born tensor is that of the atom at its site's listed position, with a row for each direction of the field. An element's sites are numbered in the structure's order.", "The structure's stability wasn't tested in HSE06.", "The remaining notes are on the crystal's structure and ground state.", "The gap in r²SCAN+rVV10 is typically 20 to 30% too narrow, by our tests."], "caution": "Some of these results are doubtful; see the notes after them.", "values": {"electronic_permittivity": 9.91, "refractive_index": 3.15, "principal_refractive_indices": [2.99, 3.225, 3.225], "birefringence": 0.236, "reflectance_below_the_gap": 0.268, "electronic_polarisability_Å3_per_formula_unit": 16.5, "electronic_permittivity_tensor": [[10.4, 0, 0], [0, 10.4, 0], [0, 0, 8.94]], "born_charges_e": [{"site": "Zn", "mean": 2.46, "tensor": [[2.28, 0, 0], [0, 2.28, 0], [0, 0, 2.8]]}, {"site": "Ge", "mean": 3.16, "tensor": [[3.86, 0, 0], [0, 3.86, 0], [0, 0, 1.76]]}, {"site": "Se1", "mean": -2.65, "tensor": [[-2.86, 0, 0], [0, -2.86, 0], [0, 0, -2.23]]}, {"site": "Se2", "mean": -2.96, "tensor": [[-3.28, 0, 0], [0, -3.28, 0], [0, 0, -2.33]]}]}, "structure": {"cell": {"a": 3.956, "c": 6.824}, "sites": [["Zn", "1a", 0, 0, 0], ["Ge", "1b", "1/3", "2/3", 0.4452], ["Se", "1a", 0, 0, 0.6378], ["Se", "1c", "2/3", "1/3", 0.1261]], "relaxed_in": "r²SCAN+rVV10", "starting_structure": "a calculated one from the Alexandria database"}, "ground_state": {"method": "r²SCAN+rVV10", "program": "dft", "energy_above_hull_meV_per_atom": 82, "magnetic_order": "none"}, "notes_on_the_results": {"notes": ["Where the gap without exact exchange is narrow or closed, as it is here, HSE06's electronic permittivity can be far off."]}, "run_times": {"this_property": ["HSE06 single point (4 atoms, 75 k-points): 10 s on 16 vCPUs (Intel Xeon).", "HSE06 DFPT permittivity and Born charges with their ground state (4 atoms, 75 k-points, further k-points of its own for the field's response): 1.8 min on 16 vCPUs (Intel Xeon).", "Together these used 31 vCPU-minutes."]}}